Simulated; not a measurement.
{"formula": "Sc2PtS", "space_group": "Cmcm", "property": "electric field gradients and quadrupole couplings", "method": {"name": "r²SCAN", "program": "dft", "known_error": "In our tests on 74 crystals, 83 quadrupole couplings of various elements lay typically 10% from the measured ones, and within 25% four times in five, though small ones can be far off."}, "notes": ["The gradients are for atoms at rest. Vzz is the tensor's principal value of largest size. A coupling is the size of eQVzz/h, for the isotope's tabulated quadrupole moment Q (Stone, IAEA, INDC(NDS)-0833, 2021). A site's number counts its element's sites in the structure's order.", "Spin–orbit coupling is left out, which can move the gradients at and beside Pt. In our tests it moved some heavy elements' by next to nothing, and Bi's in Bi₂Se₃ by over half."], "caution": "Some of these results are doubtful; see the notes after them.", "structure": {"cell": {"a": 3.615, "b": 21.162, "c": 3.862}, "sites": [["Sc", "4c", 0, 0.069, 0.25], ["Sc", "4c", 0, 0.3181, 0.25], ["Pt", "4c", 0, 0.4499, 0.25], ["S", "4c", 0, 0.1933, 0.25]], "relaxed_in": "r²SCAN", "starting_structure": "a calculated one from the Alexandria database"}, "values": {"sites": {"Sc1": {"Vzz_1e21_V_per_m2": 1.7, "asymmetry": 0.12, "Vzz_axis": "along b (towards a neighbouring S)", "isotope": "45Sc", "quadrupole_coupling_size_MHz": 9.04, "highest_NQR_line_MHz": 1.93}, "Sc2": {"Vzz_1e21_V_per_m2": -3.01, "asymmetry": 0.18, "Vzz_axis": "along b (along its bonds to Pt and S)", "isotope": "45Sc", "quadrupole_coupling_size_MHz": 16.0, "highest_NQR_line_MHz": 3.42}, "Pt": {"Vzz_1e21_V_per_m2": null}, "S": {"Vzz_1e21_V_per_m2": 1.61, "asymmetry": 0.7, "isotope": "33S", "quadrupole_coupling_size_MHz": 2.71, "highest_NQR_line_MHz": 1.46}}}, "ground_state": {"method": "r²SCAN", "program": "dft", "energy_above_hull_meV_per_atom": 28, "magnetic_order": "none"}, "notes_on_the_results": {"notes": ["In 10²¹ V/m², Vzz comes out as −39.5 (asymmetry 0.39) at Pt. That isn't given as a value, since it's what is left of large parts that cancel, on which our codes have disagreed.", "At S, a coarser mesh of k-points may change the gradient by up to a quarter, or by 0.04 × 10²¹ V/m² where it is small."]}, "run_times": {"this_property": ["r²SCAN single point with electric field gradients, 2 runs (8 atoms): 13 s (1,512 k-points) and 23 s (2,750 k-points) on 16 vCPUs (AMD EPYC)."]}}